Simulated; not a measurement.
{"material": "amorphous SiO₂/largely crystalline HfO₂ with an oxide layer of 75% Po and 25% Lu", "family": "dipole layers between amorphous silica and largely crystalline hafnia", "design": {"dopant": "Lu", "codopant": "Po", "share": 75}, "added_cations_1e14_per_cm2": {"Lu": 1.81, "Po": 5.44}, "method": "Learned potentials made this structure. NEP89 quenched the two films, and PET-MAD relaxed them, and then, with every mass set to 25 u, melted the middle of the stack at 5000 K, held it at 3200 K for 4.5 ps, cooled it to 1400 K in 9 ps and then to 100 K, and relaxed it. r²SCAN at 500 eV (PAW, Γ point, dipole correction) then relaxed it for up to 12 steps, towards 0.12 eV/Å. Atoms tagged 0 stayed where the potentials put them, and those tagged 2 moved as one body. The undoped stacks' and crystalline oxides' values were calculated beforehand in the DFT code, with the same PAW files. A threshold shift is the vacuum step of a blank, which is the same stack with a layer of HfO₂, less this stack's.", "check_against_measurements": "This method missed its check: for six elements, differences between mean shifts were 0.32 V off, where 0.25 was allowed and predicting no change gives 0.44. That supports a large change's direction, and not its size. The other quantities are unchecked. No measured shift was compared for Lu. No measured shift was compared for Po.", "limits": "There is no silicon channel, gate metal or fixed charge, and the layer was put at the interface by hand. The potentials have no explicit long-range electrostatics. PET-MAD's energies favour large dipoles more than r²SCAN's do, so it probably exaggerates differences between layers. The slab's free faces can set its gap. The melt's height is fixed by an assumed volume for each oxide, which the added thickness mostly repeats.", "note": "This is one small glass. Its step scatters from glass to glass by 0.6 to 1.2 V, depending on the layer, so only the mean of many is a prediction. A state's shares are as the DFT code divides it among the atoms, and another division would give other shares.", "zero_of_the_shifts": "The blank only adds HfO₂ to HfO₂, which should shift nothing, yet its vacuum step lies 0.26 ± 0.05 V from that of the stack with no layer, for an unknown cause. So the zero of these shifts is unsure by about that much, and those from the blank were mostly more negative than the measured ones.", "threshold_shift_of_all_cells_V": {"mean": -0.796, "standard_error": 0.071, "cells": 125, "mean_from_the_stack_with_no_layer": -0.527}, "r2SCAN": {"vacuum_step_hafnia_less_silica_eV": -0.33, "slab_gap_eV": 3.053, "highest_filled_state_shares": {"Si": 0.0, "O": 0.95, "Hf": 0.04, "Po": 0.0, "Lu": 0.01}, "lowest_empty_state_shares": {"Si": 0.01, "O": 0.46, "Hf": 0.02, "Po": 0.51, "Lu": 0.01}, "threshold_shift_V": -1.066, "largest_force_left_eV_per_angstrom": 0.317, "dopants": {"Lu": {"effective_coordination_number": 6.28, "oxygen_bond_angstrom": 2.262, "share_of_its_oxygens_on_Si": 0.0, "share_of_its_oxygens_on_Hf": 0.75}, "Po": {"effective_coordination_number": 3.56, "oxygen_bond_angstrom": 2.075, "share_of_its_oxygens_on_Si": 0.2, "share_of_its_oxygens_on_Hf": 0.5}}, "Si_O_Si_bridges": 46, "oxygens_on_one_Si": 4, "O_O_bonds": 0}, "structure_from_the_learned_potentials": {"cell_angstrom": [10.5, 10.5, 29.0], "elements": "Si O O Si O O O O O O O O O O Si O O O O Si O Si O Si O O O Si O O Si O Si Si O O O O O Si O O Si Si Si Si Si O O O O O O Si Si O O O Si Si Si Si O O O O O O Si Si O O O O Hf O O Hf Hf O O Hf O O O O O Hf Hf O O Hf Hf O O Hf O O O O O Hf O O O Hf Hf Hf O O Hf O O O Hf O O O O O O O O Hf O Hf Hf Hf Hf O O O O O O O O Hf Hf Hf Hf O O O Po O Po O Po O Po Lu Lu O O O O Po O O O Po O O O O O", "tags": "10011111001101001000000010101101100110010001010000011001001111001111100122122122222111111222112121112121222112121222112211221121211122121222111111111111111111111111111", "positions_angstrom": [[5.376, 5.118, 9.645], [6.033, 1.217, 6.068], [3.886, 8.082, 8.384], [3.101, 3.238, 10.854], [1.249, 0.524, 11.95], [0.365, 8.706, 11.493], [10.222, 0.194, 9.707], [6.764, 4.418, 10.231], [4.447, 2.524, 7.794], [1.002, 2.716, 5.031], [1.587, 3.789, 11.169], [9.111, 0.122, 12.101], [8.086, 0.843, 7.754], [1.49, 7.708, 9.5], [3.244, 1.565, 8.324], [6.092, 9.52, 7.6], [0.63, 6.18, 11.653], [9.304, 9.105, 7.803], [6.905, 5.936, 5.796], [1.547, 9.244, 5.635], [5.449, 5.414, 8.047], [9.769, 4.477, 8.264], [0.288, 3.91, 7.164], [2.596, 6.413, 5.758], [6.392, 0.139, 12.141], [10.462, 9.365, 5.356], [7.775, 10.099, 9.961], [6.982, 0.121, 6.77], [4.732, 5.984, 13.097], [4.026, 4.301, 10.022], [2.14, 1.703, 5.646], [7.694, 2.098, 11.017], [4.45, 6.962, 11.859], [4.805, 9.402, 8.571], [7.857, 9.764, 5.702], [8.847, 3.341, 8.973], [7.38, 5.391, 14.678], [8.753, 5.523, 7.574], [1.642, 5.239, 5.16], [0.0, 10.27, 11.29], [5.622, 3.816, 5.895], [9.032, 7.354, 5.739], [8.516, 5.862, 6.01], [7.733, 0.504, 11.324], [4.952, 2.414, 6.244], [2.25, 0.066, 13.175], [9.152, 8.893, 6.167], [4.192, 6.049, 5.738], [2.104, 0.169, 5.094], [2.278, 7.878, 5.053], [9.487, 4.816, 5.148], [2.906, 1.963, 9.847], [2.909, 7.431, 11.637], [5.515, 5.344, 6.411], [2.284, 7.912, 8.135], [5.042, 9.637, 10.151], [2.138, 6.531, 7.313], [2.01, 1.713, 7.282], [8.898, 10.335, 8.791], [1.372, 7.51, 11.096], [0.318, 4.767, 10.945], [8.129, 3.525, 10.415], [3.814, 0.082, 8.162], [1.738, 9.137, 7.238], [0.187, 5.152, 9.384], [1.895, 9.197, 13.978], [5.206, 6.506, 10.487], [3.735, 10.411, 12.455], [5.047, 9.822, 11.749], [0.465, 4.179, 5.573], [3.65, 2.209, 5.296], [4.027, 4.736, 18.155], [7.356, 10.12, 23.903], [2.109, 3.109, 23.92], [7.686, 8.387, 19.834], [2.109, 10.114, 23.908], [4.552, 6.606, 23.969], [2.409, 8.334, 19.834], [5.981, 3.109, 22.428], [9.796, 3.113, 23.966], [7.356, 3.116, 23.896], [0.736, 10.114, 22.436], [9.798, 6.616, 23.96], [1.338, 5.149, 18.167], [3.563, 6.542, 20.016], [1.205, 1.204, 18.404], [8.758, 3.082, 19.983], [5.072, 2.987, 18.543], [7.763, 4.91, 19.872], [2.108, 6.616, 23.918], [4.552, 3.104, 23.964], [0.738, 3.115, 22.445], [2.454, 4.835, 19.841], [3.816, 8.356, 18.363], [10.121, 4.864, 22.151], [5.004, 10.026, 18.578], [2.145, 8.362, 21.956], [1.063, 3.16, 20.238], [6.258, 10.117, 20.288], [3.595, 3.11, 20.056], [7.393, 8.363, 21.951], [10.283, 6.687, 18.6], [10.119, 8.365, 22.145], [3.876, 2.873, 12.22], [2.148, 4.866, 21.963], [8.651, 8.364, 23.533], [3.4, 1.356, 23.541], [7.767, 1.332, 19.815], [6.675, 8.19, 14.942], [7.394, 4.872, 21.947], [2.498, 1.379, 19.909], [4.552, 10.106, 23.967], [8.825, 10.127, 20.096], [9.798, 10.114, 23.959], [8.648, 1.364, 23.53], [7.392, 1.365, 21.945], [9.465, 7.57, 13.801], [8.838, 6.644, 20.103], [10.12, 1.367, 22.146], [4.865, 1.357, 22.145], [1.0, 10.035, 20.293], [3.973, 3.799, 15.078], [4.87, 4.86, 22.154], [3.4, 8.356, 23.542], [0.368, 10.379, 16.394], [5.052, 6.698, 18.568], [8.648, 4.864, 23.533], [10.302, 10.069, 18.566], [5.982, 10.11, 22.434], [6.251, 3.209, 20.15], [6.449, 3.386, 16.913], [1.024, 6.612, 20.305], [2.144, 1.369, 21.957], [4.868, 8.358, 22.151], [4.579, 6.634, 16.468], [7.358, 6.615, 23.912], [6.404, 1.196, 18.249], [0.739, 6.615, 22.442], [5.987, 6.61, 22.439], [3.404, 4.857, 23.547], [8.098, 5.078, 16.591], [6.257, 6.588, 20.326], [1.857, 6.642, 15.307], [3.888, 1.375, 18.233], [2.071, 1.07, 16.269], [1.1, 8.313, 18.262], [7.539, 7.032, 13.531], [2.217, 1.32, 14.191], [0.386, 7.994, 15.334], [6.316, 8.38, 18.364], [7.468, 1.789, 16.18], [10.386, 3.043, 18.333], [2.672, 4.937, 16.352], [1.498, 3.008, 16.514], [9.659, 6.453, 16.455], [9.106, 8.4, 18.303], [6.491, 2.19, 14.393], [4.558, 8.239, 15.243], [8.938, 3.274, 16.21], [9.218, 4.884, 18.346], [3.548, 10.123, 20.068], [5.242, 3.744, 13.606], [5.264, 8.315, 12.35], [9.072, 1.238, 18.146], [4.824, 9.854, 16.405], [6.797, 5.532, 18.106], [9.315, 4.198, 11.37]]}, "structure_after_r2SCAN": {"cell_angstrom": [10.5, 10.5, 29.0], "elements": "Si O O Si O O O O O O O O O O Si O O O O Si O Si O Si O O O Si O O Si O Si Si O O O O O Si O O Si Si Si Si Si O O O O O O Si Si O O O Si Si Si Si O O O O O O Si Si O O O O Hf O O Hf Hf O O Hf O O O O O Hf Hf O O Hf Hf O O Hf O O O O O Hf O O O Hf Hf Hf O O Hf O O O Hf O O O O O O O O Hf O Hf Hf Hf Hf O O O O O O O O Hf Hf Hf Hf O O O Po O Po O Po O Po Lu Lu O O O O Po O O O Po O O O O O", "tags": "10011111001101001000000010101101100110010001010000011001001111001111100122122122222111111222112121112121222112121222112211221121211122121222111111111111111111111111111", "positions_angstrom": [[5.357, 5.142, 9.647], [6.033, 1.217, 6.068], [3.886, 8.082, 8.384], [3.093, 3.268, 10.843], [1.339, 0.586, 11.82], [0.344, 8.774, 11.44], [10.256, 0.26, 9.643], [6.745, 4.448, 10.234], [4.447, 2.524, 7.794], [1.002, 2.716, 5.031], [1.588, 3.838, 11.182], [9.193, 0.254, 12.057], [8.086, 0.843, 7.754], [1.442, 7.717, 9.467], [3.244, 1.565, 8.324], [6.092, 9.52, 7.6], [0.573, 6.23, 11.637], [9.304, 9.105, 7.803], [6.905, 5.936, 5.796], [1.547, 9.244, 5.635], [5.449, 5.414, 8.047], [9.769, 4.477, 8.264], [0.288, 3.91, 7.164], [2.596, 6.413, 5.758], [6.483, 0.074, 12.151], [10.462, 9.365, 5.356], [7.837, 10.096, 9.97], [6.982, 0.121, 6.77], [4.561, 5.971, 13.055], [3.998, 4.334, 9.992], [2.14, 1.703, 5.646], [7.64, 2.118, 10.979], [4.384, 6.978, 11.842], [4.805, 9.402, 8.571], [7.857, 9.764, 5.702], [8.833, 3.35, 8.967], [7.521, 5.708, 14.553], [8.753, 5.523, 7.574], [1.642, 5.239, 5.16], [0.052, 10.35, 11.227], [5.622, 3.816, 5.895], [9.032, 7.354, 5.739], [8.516, 5.862, 6.01], [7.778, 0.538, 11.311], [4.952, 2.414, 6.244], [2.318, 0.216, 13.089], [9.152, 8.893, 6.167], [4.192, 6.049, 5.738], [2.104, 0.169, 5.094], [2.278, 7.878, 5.053], [9.487, 4.816, 5.148], [2.889, 1.994, 9.832], [2.866, 7.5, 11.578], [5.515, 5.344, 6.411], [2.284, 7.912, 8.135], [5.095, 9.664, 10.133], [2.138, 6.531, 7.313], [2.01, 1.713, 7.282], [8.922, 10.35, 8.776], [1.328, 7.553, 11.067], [0.3, 4.792, 10.952], [8.107, 3.548, 10.404], [3.814, 0.082, 8.162], [1.738, 9.137, 7.238], [0.182, 5.153, 9.383], [1.964, 9.369, 13.91], [5.179, 6.529, 10.48], [3.82, 10.52, 12.41], [5.095, 9.841, 11.73], [0.465, 4.179, 5.573], [3.65, 2.209, 5.296], [4.143, 4.99, 18.018], [7.5, 10.377, 23.744], [2.252, 3.366, 23.762], [7.812, 8.649, 19.677], [2.252, 10.371, 23.75], [4.695, 6.863, 23.811], [2.53, 8.584, 19.676], [6.124, 3.366, 22.27], [9.939, 3.37, 23.808], [7.499, 3.374, 23.738], [0.879, 10.372, 22.278], [9.941, 6.873, 23.802], [1.458, 5.4, 18.026], [3.696, 6.796, 19.875], [1.34, 1.458, 18.251], [8.893, 3.329, 19.835], [5.195, 3.248, 18.376], [7.885, 5.159, 19.724], [2.252, 6.873, 23.76], [4.695, 3.361, 23.806], [0.881, 3.373, 22.287], [2.598, 5.083, 19.702], [3.932, 8.596, 18.203], [10.264, 5.121, 21.992], [5.12, 10.276, 18.418], [2.288, 8.619, 21.798], [1.213, 3.419, 20.071], [6.395, 10.39, 20.112], [3.748, 3.36, 19.912], [7.536, 8.621, 21.793], [10.398, 6.927, 18.47], [10.263, 8.622, 21.986], [3.914, 2.902, 12.178], [2.291, 5.124, 21.805], [8.794, 8.622, 23.375], [3.544, 1.614, 23.383], [7.888, 1.594, 19.663], [6.698, 8.464, 14.808], [7.538, 5.129, 21.789], [2.637, 1.641, 19.759], [4.695, 10.364, 23.808], [8.962, 10.396, 19.941], [9.941, 10.372, 23.801], [8.791, 1.621, 23.372], [7.535, 1.622, 21.786], [9.497, 7.988, 13.813], [8.961, 6.9, 19.949], [10.263, 1.624, 21.988], [5.008, 1.614, 21.986], [1.136, 10.272, 20.121], [4.02, 3.841, 15.08], [5.013, 5.118, 21.995], [3.544, 8.613, 23.384], [0.508, 10.628, 16.251], [5.18, 6.947, 18.434], [8.791, 5.121, 23.375], [10.427, 10.33, 18.424], [6.125, 10.367, 22.276], [6.387, 3.455, 19.968], [6.624, 3.654, 16.789], [1.158, 6.88, 20.141], [2.288, 1.626, 21.798], [5.012, 8.615, 21.993], [4.698, 6.849, 16.321], [7.501, 6.872, 23.754], [6.537, 1.444, 18.044], [0.882, 6.872, 22.283], [6.13, 6.868, 22.28], [3.547, 5.114, 23.388], [8.218, 5.302, 16.449], [6.392, 6.847, 20.162], [1.977, 6.929, 15.252], [4.01, 1.644, 18.068], [2.179, 1.371, 16.13], [1.223, 8.557, 18.063], [7.654, 7.352, 13.457], [2.247, 1.505, 14.046], [0.495, 8.268, 15.338], [6.435, 8.638, 18.203], [7.619, 2.015, 16.084], [10.52, 3.305, 18.184], [2.774, 5.199, 16.238], [1.549, 3.281, 16.356], [9.788, 6.721, 16.34], [9.229, 8.665, 18.149], [6.498, 2.314, 14.344], [4.607, 8.465, 15.158], [9.058, 3.514, 16.025], [9.333, 5.128, 18.198], [3.679, 10.378, 19.9], [5.232, 3.815, 13.565], [5.215, 8.325, 12.326], [9.189, 1.496, 17.973], [4.854, 10.106, 16.256], [6.918, 5.795, 17.949], [9.297, 4.208, 11.359]]}, "run_times": ["melt and quench of 2 cells with the learned potential PET-MAD, 64 runs (167 atoms): 2,198 to 5,566 s each on 4 vCPUs (AMD EPYC, Intel Xeon).", "r²SCAN relaxation, 126 runs (167 atoms): 464 to 2,508 s each on 16 vCPUs (AMD EPYC, Intel Xeon).", "HSE06 single point, 4 runs (167 atoms): 649 to 1,400 s each on 16 vCPUs (AMD EPYC, Intel Xeon)."]}